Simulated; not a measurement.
{"formula": "Ti3VZn4", "space_group": "Pmmm", "property": "plasma frequency and Fermi velocity", "method": {"name": "r²SCAN", "program": "The DFT code and BoltzTraP2 26.3.1", "known_error": "In our tests on 28 metals, its plasma frequencies missed the measured ones by 13% in the median and were mostly too high, most of all in the magnets Fe and FeSn, at 1.7 and 2.6 times the measured."}, "notes": ["BoltzTraP2 interpolated the bands from 384 irreducible k-points. The sums over the Fermi surface are at 300 K, without spin–orbit coupling. The plasma frequency is Drude's, unscreened. All electrons are taken to have one mean free path λ, which isn't calculated. Correlations that make electrons heavier are left out.", "These are the figures of the magnetic order that is given, and can change much with that order.", "The remaining notes are on the crystal's structure and ground state.", "r²SCAN can give a metal moments that are too large, or that the real one lacks, and can choose the wrong order."], "caution": "The crystal's structure or ground state is in some doubt; see the notes after the results.", "structure": {"cell": {"a": 3.959, "b": 3.909, "c": 7.75}, "sites": [["Ti", "1a", 0, 0, 0], ["Ti", "2r", 0, 0.5, 0.2545], ["V", "1c", 0, 0, 0.5], ["Zn", "1f", 0.5, 0.5, 0], ["Zn", "1h", 0.5, 0.5, 0.5], ["Zn", "2s", 0.5, 0, 0.2558]], "relaxed_in": "r²SCAN", "starting_structure": "a calculated one from the Alexandria database"}, "values": {"plasma_frequency_eV": 3.01, "rms_fermi_velocity_1e5_m_per_s": 3.34, "resistivity_times_mean_free_path_1e-16_ohm_m2": 19.0, "lowest_plasma_frequency_eV": 2.4, "highest_plasma_frequency_eV": 3.89, "resistivity_times_mean_free_path_along_best_axis_1e-16_ohm_m2": 11.0, "resistivity_times_mean_free_path_along_worst_axis_1e-16_ohm_m2": 32.8}, "ground_state": {"method": "r²SCAN", "program": "dft", "energy_above_hull_meV_per_atom": 32, "magnetic_order": "antiferromagnetic"}, "notes_on_the_results": {"notes": ["The plasma frequency is 3.89 eV along b, 2.52 along a and 2.40 along c, with a root mean square of 3.01. On their own k-mesh, these sums have 0.47 states per eV and atom at the Fermi level.", "The resistivity times λ is 11.0 × 10⁻¹⁶ Ω m² along b, 27.7 along a and 32.8 along c, with a harmonic mean of 19.0.", "The remaining notes are on the crystal's structure and ground state.", "In its magnetic order, a distortion shifts atoms by up to 0.01 Å, which is averaged out in the structure that is given."]}, "run_times": {"this_property": ["r²SCAN single point with band energies, 5 runs (16 atoms, 400 k-points, spin-polarised): from 42 s (bands at 63 k-points) to 1.9 min (bands at 320 k-points) on 16 vCPUs (AMD EPYC), summing to 6.7 min.", "BoltzTraP2, band interpolation and Boltzmann transport, 3 runs (16 atoms, 24 bands): from 4 s (63 irreducible k-points) to 6 s (384 irreducible k-points) on 4 vCPUs (AMD EPYC), summing to 15 s.", "Together these used 1.8 vCPU-hours."]}}